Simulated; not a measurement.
{"formula": "Rb3Pb2Br2Cl5", "space_group": "I4/mmm", "property": "Bader charges", "method": {"name": "r²SCAN+rVV10, with Bader's analysis of the density", "program": "our DFT code", "known_error": "In our tests on over 100 crystals, our DFT code's and VASP's mean charges of an element differed by 0.01 e in the median, and by about 0.3 e at most, in perchlorates, where our DFT code's match a calculation with all the electrons."}, "notes": ["A Bader charge is not an oxidation state: in a salt it's usually smaller, and in an alloy it also counts how the atoms share the space.", "Our own script averages the atoms' charges, and gives any maximum of the density on a bond between two like atoms of a non-metal or metalloid to those atoms.", "The values leave out spin–orbit coupling.", "The remaining notes are on the crystal's structure and ground state.", "Without spin–orbit coupling, the gap in r²SCAN+rVV10 of a halide of Tl or Pb is typically about 10% too narrow.", "With spin–orbit coupling a gap in r²SCAN+rVV10 is usually too narrow, so it needn't be nearer the real one than the gap without."], "values": {"mean_charges_e": {"Rb": 0.89, "Pb": 1.28, "Br": -0.76, "Cl": -0.75}, "mean_basin_volumes_Å3": {"Rb": 32.6, "Pb": 22.7, "Br": 50.1, "Cl": 35.9}}, "structure": {"cell": {"a": 5.586, "c": 28.112}, "sites": [["Rb", "2a", 0, 0, 0], ["Rb", "4e", 0, 0, 0.1757], ["Pb", "4e", 0, 0, 0.3991], ["Br", "4e", 0, 0, 0.2946], ["Cl", "2b", 0, 0, 0.5], ["Cl", "8g", 0, 0.5, 0.0946]], "relaxed_in": "r²SCAN+rVV10", "starting_structure": "a calculated one from the Alexandria database"}, "ground_state": {"method": "r²SCAN+rVV10", "program": "our DFT code", "energy_above_hull_meV_per_atom": 65, "magnetic_order": "none"}, "notes_on_the_results": {"notes": ["The basins leave out 4% of the cell, where the density is under 0.001 electrons per bohr³."]}, "run_times": {"this_property": ["Our DFT code, r²SCAN+rVV10 single point with Bader charges (12 atoms, 100 k-points): 68 s on 4 vCPUs (Intel Xeon)."]}}